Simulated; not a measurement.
{"formula": "Rb2U(PO4)2", "space_group": "P-3", "property": "Bader charges", "method": {"name": "r²SCAN+U (U = 1 eV on uranium), with Bader's analysis of the density", "program": "our DFT code", "known_error": "In our tests on over 100 crystals, our DFT code's and VASP's mean charges of an element differed by 0.01 e in the median, and by about 0.3 e at most, in perchlorates, where our DFT code's match a calculation with all the electrons."}, "notes": ["Sites are numbered by element in the order of the structure's list, and are given only where an element's atoms differ by 0.05 e or more.", "A Bader charge is not an oxidation state: in a salt it's usually smaller, and in an alloy it also counts how the atoms share the space.", "Our own script averages the atoms' charges, and gives any maximum of the density on a bond between two like atoms of a non-metal or metalloid to those atoms.", "The values leave out spin–orbit coupling.", "The remaining notes are on the crystal's structure and ground state.", "The ground state's moments on uranium are the spins alone, without the orbital moments that spin–orbit coupling brings. The real moments on uranium, and their order, may be quite different, or they may vanish.", "In our tests on UO₂, CeO₂ and CeF₃, the gap in r²SCAN+U was about 1 to 3 eV too narrow (against the measured gaps in Chen and Kaltsoyannis, J. Phys. Chem. C 126, 11426, 2022; Lukens et al., Chemical Science, 2023; and Itoh et al., Journal of Luminescence, 2009).", "With spin–orbit coupling a gap in r²SCAN+U is usually too narrow, so it needn't be nearer the real one than the gap without.", "r²SCAN+U can choose the wrong magnetic order, or give one to a crystal that really has none."], "caution": "The crystal's structure or ground state is in some doubt; see the notes after the results.", "structure": {"cell": {"a": 5.388, "c": 9.553}, "sites": [["Rb", "2d", "1/3", "2/3", 0.3524], ["U", "1a", 0, 0, 0], ["P", "2d", "1/3", "2/3", 0.8028], ["O", "2d", "1/3", "2/3", 0.6446], ["O", "6g", 0.0932, 0.3749, 0.86]], "relaxed_in": "r²SCAN+U (U = 1 eV on uranium)", "starting_structure": "a guess, made by putting other elements into another crystal's structure, and relaxing or resizing it with learned potentials"}, "values": {"mean_charges_e": {"Rb": 0.9, "U": 2.79, "P": 3.87, "O": -1.54}, "charges_of_unlike_sites_e": {"O1": -1.59, "O2": -1.52}, "mean_basin_volumes_Å3": {"Rb": 27.0, "U": 17.5, "P": 2.8, "O": 17.8}}, "ground_state": {"method": "r²SCAN+U", "program": "our DFT code", "energy_above_hull_meV_per_atom": 0, "magnetic_order": "ferromagnetic", "kind_of_order_is_decided_in_this_method": false}, "notes_on_the_results": {"notes": ["The basins leave out 9% of the cell, where the density is under 0.001 electrons per bohr³.", "The remaining notes are on the crystal's structure and ground state.", "The magnetic order is undecided, since the lowest states are too close to rank with confidence.", "An order of the f orbitals strains the crystal by up to 0.9% and shifts atoms by up to 0.03 Å, which is averaged out in the structure that is given."]}, "run_times": {"this_property": ["Our DFT code, r²SCAN+U single point with Bader charges (13 atoms, 168 k-points, spin-polarised): 72 s on 16 vCPUs (Intel Xeon)."]}}